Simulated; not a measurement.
{"material": "Fd-3m Pd₁₃Te₃(111) on Im-3m Ta(111)", "family": "joints between two conductors", "design": {"substrate": "Ta", "film": "Pd13Te3", "fit": 1}, "method": "One abrupt interface between two stoichiometric slabs in vacuum, at 0 K, with the film strained to the substrate. Indices are on the axes of each space group's standard setting. Each crystal was relaxed beforehand in r²SCAN+rVV10 in VASP. The learned potential PET-MAD ranked its faces and endings, and with D3 chose the arrangement, and but for magnetic metals and some other magnets set the film's thinning and inner displacements and each slab's far face, which DFT holds as they are. r²SCAN+rVV10 in our DFT code (PAW, 480 eV, dipole correction) relaxed up to 6 Å on each side of the interface, and the same atoms of each slab alone, for up to three pairs of endings. The values are those of the pair with the highest work of separation less the cost of its two cuts, which is the potential's less what the bare slabs gain in DFT.", "check_against_measurements": {"summary": "The works were compared with published values for 30 pairs. The 6 pairs of solid elements, whose values rest on estimated surface energies, were 0.27 J/m² off (root mean square), but the 24 of a metal on a carbide, nitride or boride, mostly measured as liquid drops and then raised by 28% (the median by which the solid metals' calculated surface energies exceed their liquids' measured surface tensions), were 1.3 J/m² too high on average, and their differences hardly beat predicting none (1.15 against 1.26 J/m²). The work functions of 41 faces, nearly all of elements, were 0.31 eV off, and 0.11 eV too low on average. Works between other compounds, and the distance, are unchecked. About a fifth of the library was added after this comparison: most of its magnets, ordered alloys and semimetals, every crystal of over 24 atoms, and those with Pr, Nd or a noble gas.", "properties": {"work of separation": {"bar": "missed, with an error in a change of 1.18 J/m², against a bar of 0.45 and 1.44 for predicting no change", "least_change_taken_as_resolved": "1.45 J/m²"}, "contact potential": {"bar": "missed, with an error in a change of 0.41 eV, against a bar of 0.30 and 0.82 for predicting no change", "least_change_taken_as_resolved": "0.45 eV"}}}, "warnings": ["Only those faces of Pd₁₃Te₃ that have small cells were tried, so it may have one of lower energy.", "Nothing tests how far the two crystals would react in time, or whether this interface could be grown. Other faces, endings or oxygen contents can give very different values."], "substrate": {"formula": "Ta", "space_group": "Im-3m", "lattice_lengths_A": [3.294, 3.294, 3.294], "face": "(111)", "cells_in_the_ending": 1, "outer_planes_before_relaxing": "Ta, Ta at 1.0 Å, Ta at 1.9 Å, Ta at 2.9 Å", "bare_work_function_eV": 3.94}, "film": {"formula": "Pd13Te3", "space_group": "Fd-3m", "lattice_lengths_A": [12.745, 12.745, 12.745], "face": "(111)", "cells_in_the_ending": 1, "outer_planes_before_relaxing": "Pd₄, Pd₃Te at 0.8 Å, Pd₃Te at 1.8 Å, Pd₃Te at 2.8 Å", "on_the_relaxed_bare_face": "each element's outermost atom lies at a depth of 0.0 Å for Pd and 0.5 Å for Te", "note": "The lattice lengths are the unstrained crystal's, and the bare levels the strained film's.", "bare_work_function_eV": 4.64}, "fit": "1 cell of Pd₁₃Te₃(111) on 4 of Ta(111), with [01-1] along [10-1], in 75.2 Å² and 116 atoms; the film is strained by +3.4% and +3.4% in the plane and −2.1% along its normal", "values": {"work_of_separation_J_per_m2": 5.53, "shortest_distance_across_A": 2.62, "contact_potential_eV": 0.7}, "standard_errors": {"work_of_separation_J_per_m2": 0.01, "shortest_distance_across_A": 0.03}, "definitions": {"work_of_separation_J_per_m2": "The energy to part the interface into two relaxed slabs, with the film still strained.", "shortest_distance_across_A": "The shortest distance between an atom of the substrate and one of the film.", "contact_potential_eV": "The film's work function less the substrate's, on the bare faces that join.", "standard_errors": "Rough allowances for tied endings, a field in a slab, charge in r²SCAN's bands or a semimetal's gap on the k-mesh. They aren't statistical, and leave out the method's own error."}, "search": ["the learned potential PET-MAD, with D3's dispersion, relaxed 48 placings of 3 pairs of endings, and has a work of separation of 5.59 J/m² for this one", "Pd₁₃Te₃ ends, before relaxing and in one cell of its face, in Pd₄, Pd₃Te at 0.8 Å, Pd₃Te at 1.8 Å, Pd₃Te at 2.8 Å"], "other_endings": ["in the same DFT with Pd₁₃Te₃ ending in Pd, Pd₄ at 1.0 Å, Pd₃Te at 1.8 Å, Pd₃Te at 2.8 Å (the cut goes through a plane of Pd₄, and leaves it partly filled, with Pd), which ranks 0.04 J/m² behind: contact potential +0.70 eV and work of separation 5.55 J/m², with a bare work function of 4.65 eV for Pd₁₃Te₃ and Pd–Ta nearest across (its joined cell's furthest atom, of Pd, moved 2.14 Å; less sure, for a rearranged joined cell and a slab that may have changed form)", "in the same DFT with Pd₁₃Te₃ ending in Pd₄, PdTe₃ at 0.9 Å, Pd₄ at 1.8 Å, Pd₄ at 2.9 Å, which ranks 0.70 J/m² behind: contact potential +0.69 eV and work of separation 4.83 J/m², with a bare work function of 4.63 eV for Pd₁₃Te₃ and Pd–Ta nearest across (its joined cell's furthest atom, of Pd, moved 0.33 Å)", "another pair of endings ties with the first, in this ranking or in the potential's alone, so its values could have come first"], "bonding": "shortest distance across 2.62 Å (Pd–Ta, the film's atom first); contacts within 1.17 times their covalent radii and 0.7 Å of both atoms' shortest: Pd–Ta 57.2 per nm² at 2.62–3.28 Å, Te–Ta 6.7 per nm² at 2.76–3.24 Å", "structure": {"cell_A": [[9.317, 0.0, 0.0], [-4.658, 8.069, 0.0], [0.0, 0.0, 38.4]], "symbols": "Ta Ta Ta Ta Ta Ta Ta Ta Ta Ta Ta Ta Ta Ta Ta Ta Ta Ta Ta Ta Ta Ta Ta Ta Ta Ta Ta Ta Ta Ta Ta Ta Ta Ta Ta Ta Ta Ta Ta Ta Ta Ta Ta Ta Ta Ta Ta Ta Ta Ta Ta Ta Pd Pd Pd Pd Pd Te Te Te Pd Pd Pd Pd Pd Pd Pd Pd Pd Pd Pd Te Pd Pd Pd Te Te Pd Pd Pd Pd Pd Pd Pd Pd Pd Pd Pd Pd Te Te Te Pd Pd Pd Pd Pd Pd Pd Pd Pd Pd Pd Te Pd Pd Pd Te Te Pd Pd Pd Pd Pd Pd Pd", "substrate_atoms": 52, "positions_from_the_learned_potential_A": [[0.0, 0.0, 6.66], [2.34, 1.34, 7.4], [0.01, 2.69, 8.14], [-2.33, 4.04, 9.25], [2.33, 1.35, 10.15], [0.0, 2.69, 11.11], [0.0, 0.0, 12.07], [2.33, 1.34, 13.01], [-0.0, 2.69, 13.96], [-0.0, 0.0, 14.98], [2.34, 1.36, 15.86], [0.0, 2.68, 16.74], [-0.0, 0.0, 17.83], [-2.32, 4.04, 6.66], [0.01, 5.38, 7.4], [-2.32, 6.72, 8.14], [0.0, 0.0, 9.25], [0.0, 5.38, 10.15], [-2.33, 6.72, 11.11], [-2.33, 4.03, 12.07], [0.0, 5.38, 13.01], [-2.33, 6.73, 13.96], [-2.33, 4.04, 14.97], [0.0, 5.38, 15.9], [-2.34, 6.74, 16.73], [-2.29, 4.06, 17.79], [4.66, 0.0, 6.66], [6.99, 1.34, 7.4], [4.67, 2.69, 8.14], [2.33, 4.04, 9.25], [6.99, 1.35, 10.15], [4.66, 2.69, 11.11], [4.66, 0.0, 12.07], [6.99, 1.34, 13.01], [4.66, 2.69, 13.96], [-0.0, 8.06, 14.97], [6.98, 1.36, 15.86], [4.66, 2.69, 16.77], [-0.0, 8.03, 17.79], [2.33, 4.04, 6.66], [4.66, 5.38, 7.4], [2.34, 6.72, 8.14], [4.66, 0.0, 9.25], [4.66, 5.38, 10.15], [2.33, 6.72, 11.11], [2.33, 4.03, 12.07], [4.66, 5.38, 13.01], [2.33, 6.73, 13.96], [2.32, 4.04, 14.97], [4.66, 5.37, 15.86], [2.34, 6.74, 16.73], [2.3, 4.07, 17.79], [-0.03, 5.41, 31.74], [4.64, 5.3, 31.74], [2.39, 1.44, 31.74], [6.85, 1.43, 31.74], [9.29, 0.04, 31.05], [4.62, 0.01, 31.28], [2.29, 4.08, 31.28], [-2.33, 4.07, 31.28], [-0.02, 2.81, 30.49], [2.23, 6.72, 30.49], [-2.29, 6.71, 30.49], [4.63, 2.72, 30.29], [4.62, 5.66, 29.19], [7.2, 1.25, 29.19], [2.09, 1.24, 29.19], [-0.03, 5.41, 29.13], [6.84, 4.0, 28.66], [4.64, 0.16, 28.66], [2.41, 3.99, 28.66], [9.3, 0.02, 28.48], [-0.03, 2.72, 27.6], [-2.34, 6.75, 27.6], [2.29, 6.74, 27.6], [4.64, 2.71, 27.59], [-0.03, 5.4, 26.65], [2.44, 1.44, 26.59], [4.63, 5.25, 26.59], [6.84, 1.44, 26.59], [9.29, 0.02, 25.99], [-0.0, 7.85, 25.89], [2.09, 4.16, 25.89], [-2.16, 4.19, 25.89], [4.63, 2.71, 24.85], [-0.03, 2.57, 24.78], [2.43, 6.82, 24.78], [-2.47, 6.82, 24.78], [-0.02, 5.4, 23.98], [4.63, 5.4, 23.98], [6.96, 1.37, 23.98], [2.3, 1.37, 23.98], [4.63, 0.17, 23.21], [6.85, 3.99, 23.22], [2.43, 3.99, 23.21], [9.29, 0.02, 23.21], [-0.02, 2.93, 22.1], [-2.16, 6.64, 22.1], [2.11, 6.63, 22.1], [4.64, 2.73, 22.05], [2.21, 1.31, 21.34], [4.63, 5.53, 21.35], [7.07, 1.31, 21.34], [-0.03, 5.39, 21.34], [-0.02, 8.01, 20.43], [2.25, 4.09, 20.42], [-2.3, 4.1, 20.42], [-0.01, 0.03, 20.58], [4.66, 2.68, 19.54], [2.39, 6.77, 19.37], [-0.01, 2.63, 19.38], [-2.4, 6.78, 19.36], [-0.0, 5.38, 18.6], [4.66, 5.31, 18.54], [6.93, 1.39, 18.53], [2.39, 1.4, 18.53]], "relaxed_positions_A": [[0.0, 0.0, 6.66], [2.34, 1.34, 7.4], [0.01, 2.69, 8.14], [-2.33, 4.04, 9.25], [2.33, 1.35, 10.15], [0.0, 2.69, 11.11], [0.0, 0.0, 12.07], [2.32, 1.35, 12.99], [-0.02, 2.7, 13.94], [-0.02, 0.01, 14.98], [2.32, 1.36, 15.82], [-0.01, 2.69, 16.71], [-0.01, 0.01, 17.85], [-2.32, 4.04, 6.66], [0.01, 5.38, 7.4], [-2.32, 6.72, 8.14], [0.0, 0.0, 9.25], [0.0, 5.38, 10.15], [-2.33, 6.72, 11.11], [-2.33, 4.03, 12.07], [-0.01, 5.38, 13.0], [-2.35, 6.74, 13.94], [-2.34, 4.06, 14.97], [-0.01, 5.39, 15.84], [-2.35, 6.74, 16.72], [-2.31, 4.06, 17.83], [4.66, 0.0, 6.66], [6.99, 1.34, 7.4], [4.67, 2.69, 8.14], [2.33, 4.04, 9.25], [6.99, 1.35, 10.15], [4.66, 2.69, 11.11], [4.66, 0.0, 12.07], [6.97, 1.35, 12.99], [4.64, 2.7, 13.94], [-0.02, 8.07, 14.97], [6.96, 1.36, 15.81], [4.65, 2.7, 16.75], [-0.02, 8.04, 17.83], [2.33, 4.04, 6.66], [4.66, 5.38, 7.4], [2.34, 6.72, 8.14], [4.66, 0.0, 9.25], [4.66, 5.38, 10.15], [2.33, 6.72, 11.11], [2.33, 4.03, 12.07], [4.65, 5.38, 13.0], [2.31, 6.74, 13.94], [2.29, 4.06, 14.98], [4.64, 5.38, 15.82], [2.33, 6.73, 16.71], [2.29, 4.06, 17.83], [-0.03, 5.42, 31.76], [4.63, 5.32, 31.77], [2.39, 1.45, 31.77], [6.84, 1.44, 31.77], [9.28, 0.05, 31.08], [4.61, 0.02, 31.3], [2.29, 4.09, 31.3], [-2.34, 4.08, 31.3], [-0.03, 2.82, 30.52], [2.22, 6.73, 30.52], [-2.3, 6.72, 30.52], [4.63, 2.73, 30.31], [4.62, 5.67, 29.21], [7.19, 1.26, 29.21], [2.08, 1.25, 29.21], [-0.03, 5.42, 29.15], [6.84, 4.01, 28.68], [4.64, 0.17, 28.68], [2.41, 4.0, 28.68], [9.29, 0.04, 28.51], [-0.04, 2.73, 27.63], [-2.35, 6.76, 27.62], [2.29, 6.76, 27.63], [4.63, 2.73, 27.62], [-0.03, 5.41, 26.68], [2.43, 1.45, 26.61], [4.62, 5.26, 26.61], [6.83, 1.46, 26.61], [9.29, 0.03, 26.02], [-0.01, 7.86, 25.91], [2.08, 4.17, 25.91], [-2.17, 4.2, 25.91], [4.63, 2.72, 24.88], [-0.03, 2.58, 24.8], [2.42, 6.83, 24.8], [-2.48, 6.83, 24.8], [-0.03, 5.41, 24.01], [4.63, 5.41, 24.01], [6.96, 1.38, 24.01], [2.3, 1.38, 24.01], [4.63, 0.2, 23.23], [6.82, 3.98, 23.23], [2.41, 4.0, 23.24], [9.3, 0.02, 23.23], [-0.04, 2.94, 22.11], [-2.16, 6.64, 22.12], [2.09, 6.65, 22.11], [4.59, 2.75, 22.04], [2.19, 1.3, 21.33], [4.63, 5.56, 21.33], [7.04, 1.32, 21.34], [-0.03, 5.4, 21.38], [-0.03, 7.99, 20.45], [2.22, 4.11, 20.45], [-2.28, 4.12, 20.45], [-0.05, 0.05, 20.61], [4.67, 2.68, 19.55], [2.36, 6.77, 19.35], [-0.03, 2.66, 19.35], [-2.4, 6.77, 19.35], [-0.02, 5.4, 18.56], [4.64, 5.35, 18.47], [6.94, 1.38, 18.45], [2.34, 1.38, 18.47]], "largest_force_eV_per_A": 0.065}, "run_times": ["structure search with the learned potential PET-MAD and D3 (116 atoms): 218 s on 16 vCPUs (AMD EPYC).", "r²SCAN+rVV10 relaxation of a slab in our DFT code, 7 runs (52 to 116 atoms): 47 to 534 s each on 16 vCPUs (Intel Xeon).", "r²SCAN+rVV10 single point of a slab in our DFT code, 7 runs (52 to 116 atoms): 62 to 496 s each on 16 vCPUs (Intel Xeon)."]}